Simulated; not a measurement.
{"formula": "CsRb3In2Br6", "space_group": "C2/m", "property": "band gap", "method": {"name": "HSE06, without phonons or spin–orbit coupling, but for the values that name the coupling", "program": "dft", "known_error": "In our tests on 31 oxides and halides of Zn, Cd, Ga, In, Ge, Sn or Sb, HSE06's gap was nearly always narrower than the measured one, by 0.55 eV on average."}, "notes": ["HSE06's band edges were sought on its k-mesh, at points where the ground state's bands lie at or near their edges, and where its own levels pointed to a narrower gap. So a place that symmetry doesn't fix is usually taken from those bands, and is only rough.", "Coordinates of k are in the reciprocal axes of the conventional cell."], "structure": {"cell": {"a": 21.069, "b": 4.822, "c": 9.67, "beta": 103.91}, "sites": [["Cs", "2a", 0, 0, 0], ["Rb", "2c", 0, 0, 0.5], ["Rb", "4i", 0.3347, 0, 0.1702], ["In", "4i", 0.3302, 0, 0.6647], ["Br", "4i", 0.1719, 0, 0.091], ["Br", "4i", 0.1705, 0, 0.577], ["Br", "4i", 0.4977, 0, 0.7358]], "relaxed_in": "r²SCAN+rVV10", "starting_structure": "a calculated one from the Alexandria database"}, "values": {"band_gap_eV": 3.82, "gap_type": "indirect", "valence_top_at": "near k = (0.42, 0.41, 0.4)", "conduction_bottom_at": "zone-boundary point k = (1, 0, −0.5)", "least_direct_gap_eV": 3.87, "least_direct_gap_at": "zone-boundary point k = (1, 0, −0.5)", "band_gap_with_spin_orbit_eV": 3.79}, "ground_state": {"method": "r²SCAN+rVV10", "program": "dft", "energy_above_hull_meV_per_atom": 56, "band_gap_eV": 3.3, "magnetic_order": "none"}, "notes_on_the_results": {"notes": ["The gap with spin–orbit coupling is HSE06's, less the 0.03 eV that the coupling takes from the gap in r²SCAN on this structure."]}, "run_times": {"this_property": ["HSE06 single point with band energies (12 atoms, 15 k-points, bands at 7 k-points): 10 s on 16 vCPUs (AMD EPYC).", "r²SCAN single point, 2 runs (12 atoms): 12 s (24 k-points) and 30 s (96 k-points) on 4 vCPUs (Intel Xeon).", "r²SCAN single point with band energies, 2 runs (12 atoms, 24 k-points): 4 s (bands at 32 k-points) and 15 s (bands at 76 k-points) on 16 vCPUs.", "r²SCAN+SOC single point with band energies (12 atoms, 24 k-points, with a search for the band edges over many further k-points): 24 s on 16 vCPUs (Intel Xeon).", "Together these used 17 vCPU-minutes.", "Of these, the runs added for a study of the band edges with spin–orbit coupling (methods run: r²SCAN, r²SCAN+SOC) used 14 vCPU-minutes.", "A calculation may also rest on runs that weren't added for it."]}}